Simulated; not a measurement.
{"formula": "Rb2NaPuCl6", "space_group": "P2_1/c", "property": "orbital make-up of the electronic states", "method": {"name": "r²SCAN+U (U = 1 eV on Pu), with Löwdin's projections of the states", "program": "dft", "known_error": "We haven't tested it with a U on an f shell, and without a U another choice of orbitals often changes a share by 10 to 60% of itself, and typically moves a centre by 0.1 eV, or by 0.3 for an early metal's d and 0.7 for a metal's p."}, "notes": ["The DFT code projects the states on free atoms' orbitals, made orthogonal by Löwdin's method, and our own script averages over energy, so counts and shares are approximate.", "A shell's centre is the mean energy of the middle 80% of its filled states, over all its element's atoms, and its marks are the means around their 10% and 90% points. Its count includes its share of the bonds, so a formally empty shell has one too.", "Energies are from the valence-band top, and states are counted down to −12 eV, or −17 for Rb 4p, Pu 6d and Cl 3p. A shell may have gaps between its marks, so its centre is a mean and needn't be a level. Weight in a distant band can pull a mark far out, and the centre too.", "The U lowers the filled states of the shell that it acts on and raises the empty ones, so these figures depend on its size.", "In reality the 5f states of Pu are much changed by spin–orbit coupling and by correlation, which are left out, so their figures are only a rough guide.", "The shares of the highest filled and the lowest empty state are means over any states that are degenerate with them. Those within 0.3 eV can differ, since a flatter band nearby can outweigh that state.", "The rest of the states lies in shells that aren't named, such as most elements' outer s, or in no orbital, as between the atoms. Most metals' empty p shells aren't projected on, so their neighbours' counts and shares take in part of that weight.", "The d shell of Pu is wide enough to take in part of the neighbours' states, so its weight in the filled states can be too high.", "These states are calculated without spin–orbit coupling, which would split Rb 4p.", "The remaining notes are on the crystal's structure and ground state.", "With spin–orbit coupling a gap in r²SCAN+U is usually too narrow, so it needn't be nearer the real one than the gap without.", "r²SCAN+U can choose the wrong magnetic order, or give one to a crystal that really has none."], "caution": "The crystal's structure or ground state is in some doubt; see the notes after the results.", "structure": {"cell": {"a": 7.45, "b": 7.747, "c": 12.971, "beta": 124.54}, "sites": [["Rb", "4e", 0.2319, 0.0602, 0.7492], ["Na", "2a", 0, 0, 0], ["Pu", "2d", 0.5, 0, 0.5], ["Cl", "4e", 0.1648, 0.1997, 0.4593], ["Cl", "4e", 0.2606, 0.7071, 0.4594], ["Cl", "4e", 0.3312, 0.0174, 0.252]], "relaxed_in": "r²SCAN+U (U = 1 eV on Pu)", "starting_structure": "a calculated one from the Alexandria database"}, "values": {"filled_shells": {"Rb 4p": {"electrons_per_atom": 6.0, "centre_eV": -10.1, "lower_mark_eV": -10.1, "upper_mark_eV": -10.1}, "Pu 6d": {"electrons_per_atom": 1.8, "centre_eV": null, "lower_mark_eV": null, "upper_mark_eV": -2.8}, "Pu 5f": {"electrons_per_atom": 5.2, "centre_eV": -0.54, "lower_mark_eV": -2.4, "upper_mark_eV": 0.0}, "Cl 3p": {"electrons_per_atom": 5.6, "centre_eV": -2.66, "lower_mark_eV": -3.5, "upper_mark_eV": -2.0}}, "shares_within_0.3_eV_of_the_valence_band_top_percent": {"Pu 5f": 93, "Cl 3p": 6, "the rest": 1}, "shares_within_0.3_eV_of_the_conduction_band_bottom_percent": {"Pu 5f": 92, "Cl 3p": 6, "the rest": 2}, "shares_of_the_highest_filled_state_percent": {"Pu 5f": 99}, "shares_of_the_lowest_empty_state_percent": {"Pu 5f": 93, "Cl 3p": 4, "the rest": 2}, "other_spins_edge_below_the_valence_band_top_eV": 1.93, "other_spins_edge_above_the_conduction_band_bottom_eV": 1.68, "top_and_bottom_have_opposite_spins": false}, "ground_state": {"method": "r²SCAN+U", "program": "dft", "energy_above_hull_meV_per_atom": 15, "magnetic_order": "ferromagnetic", "kind_of_order_is_decided_in_this_method": false}, "notes_on_the_results": {"notes": ["Part of Pu 6d lies far down, among the s bands, which pull its lower mark down to −14.9 eV, and can pull its centre too, which comes out at −5.83 eV, so neither is given as a value.", "The highest energy at which Rb 4p holds most of the states is −10.04 eV, and the next band begins 5.80 eV above that.", "The remaining notes are on the crystal's structure and ground state.", "The ground state's moments on plutonium are the spins alone, without the orbital moments that spin–orbit coupling brings. The real moments on plutonium, and their order, may be quite different, or they may vanish.", "The magnetic order is undecided, since the lowest states are too close to rank with confidence. The spins lie 7.4 Å or more apart and hardly couple, so they would be paramagnetic at all but the lowest temperatures.", "The electrons with a U may settle in several states, and this is the lowest that a search found in this cell."]}, "run_times": {"this_property": ["r²SCAN+U single point with density of states (20 atoms, 48 k-points, 336-point k-mesh for the density of states, spin-polarised): 4.3 min on 16 vCPUs (Intel Xeon)."]}}